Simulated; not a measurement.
{"material": "amorphous SiO₂/largely crystalline HfO₂ with an oxide layer of 50% La and 50% U", "family": "dipole layers between amorphous silica and largely crystalline hafnia", "design": {"dopant": "U", "codopant": "La", "share": 50}, "added_cations_1e14_per_cm2": {"La": 3.63, "U": 3.63}, "method": "Learned potentials made this structure. NEP89 quenched the two films, and PET-MAD relaxed them, and then, with every mass set to 25 u, melted the middle of the stack at 5000 K, held it at 3200 K for 4.5 ps, cooled it to 1400 K in 9 ps and then to 100 K, and relaxed it. r²SCAN at 500 eV (PAW, Γ point, dipole correction) then relaxed it for up to 12 steps, towards 0.12 eV/Å. Atoms tagged 0 stayed where the potentials put them, and those tagged 2 moved as one body. The undoped stacks' and crystalline oxides' values were calculated beforehand in the DFT code, with the same PAW files. A threshold shift is the vacuum step of a blank, which is the same stack with a layer of HfO₂, less this stack's.", "check_against_measurements": "This method missed its check: for six elements, differences between mean shifts were 0.32 V off, where 0.25 was allowed and predicting no change gives 0.44. That supports a large change's direction, and not its size. The other quantities are unchecked. No measured shift was compared for U.", "limits": "There is no silicon channel, gate metal or fixed charge, and the layer was put at the interface by hand. The potentials have no explicit long-range electrostatics. PET-MAD's energies favour large dipoles more than r²SCAN's do, so it probably exaggerates differences between layers. The slab's free faces can set its gap. The melt's height is fixed by an assumed volume for each oxide, which the added thickness mostly repeats.", "note": "This is one small glass. Its step scatters from glass to glass by 0.6 to 1.2 V, depending on the layer, so only the mean of many is a prediction. A state's shares are as the DFT code divides it among the atoms, and another division would give other shares.", "zero_of_the_shifts": "The blank only adds HfO₂ to HfO₂, which should shift nothing, yet its vacuum step lies 0.26 ± 0.05 V from that of the stack with no layer, for an unknown cause. So the zero of these shifts is unsure by about that much, and those from the blank were mostly more negative than the measured ones.", "threshold_shift_of_all_cells_V": {"mean": -0.339, "standard_error": 0.064, "cells": 125, "mean_from_the_stack_with_no_layer": -0.081}, "r2SCAN": {"vacuum_step_hafnia_less_silica_eV": -1.555, "slab_gap_eV": 1.444, "highest_filled_state_shares": {"Si": 0.02, "O": 0.94, "Hf": 0.02, "La": 0.02, "U": 0.01}, "lowest_empty_state_shares": {"Si": 0.0, "O": 0.08, "Hf": 0.0, "La": 0.0, "U": 0.92}, "threshold_shift_V": 0.594, "largest_force_left_eV_per_angstrom": 0.361, "dopants": {"La": {"effective_coordination_number": 4.95, "oxygen_bond_angstrom": 2.405, "share_of_its_oxygens_on_Si": 0.29, "share_of_its_oxygens_on_Hf": 0.59}, "U": {"effective_coordination_number": 5.22, "oxygen_bond_angstrom": 2.077, "share_of_its_oxygens_on_Si": 0.17, "share_of_its_oxygens_on_Hf": 0.7}}, "Si_O_Si_bridges": 42, "oxygens_on_one_Si": 12, "O_O_bonds": 0}, "structure_from_the_learned_potentials": {"cell_angstrom": [10.5, 10.5, 30.0], "elements": "Si O Si O O Si Si O Si O O O O Si O Si O O O O Si O Si O O Si Si Si O O O O Si O O Si O O O Si O O O Si O Si O O O O O O O Si Si O O O O O O O Si Si Si O Si O O Si O O Hf Hf Hf Hf Hf O O O Hf Hf O Hf Hf O O O O O O Hf O O O O O O Hf Hf O Hf O O O O O O Hf O O O Hf O Hf O Hf Hf O O O O O Hf O Hf O O O O O Hf Hf O Hf Hf O O O O O O O O O O La La O O La O O O O O O U U La O O O O O O O O U U", "tags": "11110010100100000000010111100001010100101010001010110011000111111111001122212222211122112112121211111212111212122212112122121212122112212111212211111111111111111111111111", "positions_angstrom": [[7.192, 4.781, 9.143], [5.857, 2.053, 11.755], [0.741, 1.949, 11.125], [3.434, 8.402, 12.126], [0.617, 8.298, 5.838], [5.634, 7.336, 8.518], [5.016, 3.099, 10.838], [6.863, 6.361, 8.968], [6.314, 0.49, 11.496], [8.092, 10.269, 7.914], [0.619, 5.64, 5.973], [4.888, 7.841, 9.882], [3.835, 1.949, 5.347], [0.667, 4.243, 6.804], [4.625, 6.351, 7.692], [8.202, 0.136, 6.32], [4.425, 3.103, 7.589], [7.179, 9.641, 5.508], [0.771, 4.534, 8.402], [8.822, 2.155, 8.548], [4.677, 1.736, 8.427], [5.993, 4.118, 10.014], [8.435, 2.931, 7.181], [2.668, 9.432, 9.799], [7.881, 4.117, 12.349], [2.485, 4.536, 11.58], [6.002, 9.62, 14.211], [1.352, 7.004, 6.434], [7.817, 1.752, 6.197], [5.42, 7.312, 5.346], [9.778, 3.491, 6.481], [9.718, 2.536, 11.182], [3.579, 0.453, 5.99], [10.363, 4.915, 11.942], [2.006, 3.444, 6.371], [3.948, 8.959, 10.714], [9.753, 10.49, 5.839], [1.272, 7.04, 8.067], [1.762, 4.526, 21.068], [5.799, 8.831, 5.912], [5.049, 10.175, 10.884], [2.869, 7.014, 5.885], [6.547, 10.032, 18.627], [7.788, 0.97, 8.962], [6.238, 1.427, 8.751], [0.658, 9.84, 6.335], [8.567, 4.652, 9.95], [2.009, 0.063, 5.781], [10.366, 6.634, 10.025], [0.725, 9.852, 7.944], [7.65, 0.478, 10.518], [8.535, 7.617, 11.612], [3.978, 0.544, 7.568], [3.627, 3.347, 6.193], [10.07, 7.783, 11.145], [0.992, 1.032, 9.824], [5.976, 8.555, 7.505], [4.214, 4.76, 5.594], [7.401, 4.099, 7.704], [1.781, 3.171, 11.121], [0.029, 9.175, 10.412], [4.088, 2.176, 9.871], [9.155, 4.06, 11.35], [1.067, 5.925, 9.249], [1.24, 1.328, 13.997], [4.102, 4.102, 11.728], [1.132, 9.945, 9.515], [0.515, 7.604, 12.465], [4.566, 9.791, 5.43], [4.319, 6.324, 6.09], [1.018, 1.031, 12.404], [2.267, 5.594, 10.329], [7.018, 4.504, 23.122], [9.606, 2.75, 24.221], [4.356, 9.753, 24.213], [3.523, 8.278, 18.002], [9.608, 9.75, 24.218], [8.459, 1.004, 24.646], [5.609, 6.251, 22.638], [2.888, 6.252, 22.833], [1.772, 4.504, 23.125], [5.571, 6.13, 20.445], [9.97, 5.491, 16.873], [0.754, 2.846, 20.355], [9.605, 6.249, 24.22], [5.65, 4.506, 24.597], [6.709, 2.733, 18.676], [1.558, 1.029, 21.014], [0.399, 8.005, 24.587], [6.244, 8.108, 20.796], [2.222, 2.783, 18.915], [1.772, 8.004, 23.117], [6.739, 1.01, 21.04], [8.458, 4.504, 24.649], [4.388, 9.862, 14.176], [0.399, 4.499, 24.594], [9.6, 6.782, 19.184], [9.744, 2.266, 19.137], [7.329, 8.043, 18.045], [3.032, 0.926, 18.434], [1.219, 8.349, 18.455], [7.021, 7.998, 23.118], [3.843, 7.228, 14.72], [2.885, 2.755, 22.837], [4.407, 1.783, 17.128], [6.827, 4.497, 20.99], [6.392, 2.674, 15.535], [0.361, 2.746, 22.639], [5.736, 2.775, 20.458], [8.14, 6.249, 22.827], [6.915, 6.304, 19.022], [5.606, 2.761, 22.637], [7.022, 1.003, 23.119], [2.885, 9.754, 22.825], [0.946, 9.696, 20.388], [5.648, 1.005, 24.586], [9.587, 0.365, 18.318], [5.525, 10.008, 20.43], [8.459, 7.996, 24.646], [9.785, 4.429, 20.562], [8.134, 2.755, 22.832], [3.209, 8.007, 24.644], [9.1, 8.949, 17.508], [4.356, 2.755, 24.223], [1.447, 7.873, 21.043], [1.77, 1.003, 23.119], [1.026, 7.361, 15.107], [3.208, 1.002, 24.644], [5.38, 8.005, 17.246], [0.358, 9.754, 22.633], [5.649, 8.004, 24.59], [0.447, 5.969, 13.596], [5.806, 6.607, 15.676], [3.208, 4.506, 24.654], [4.357, 6.254, 24.223], [0.472, 6.059, 20.551], [5.608, 9.749, 22.63], [4.461, 1.319, 19.88], [1.301, 5.51, 18.778], [1.506, 10.182, 14.419], [0.364, 6.248, 22.64], [9.565, 9.932, 20.049], [0.399, 0.998, 24.593], [8.132, 9.75, 22.836], [8.342, 1.326, 16.952], [4.532, 4.304, 19.808], [8.438, 4.461, 18.793], [6.857, 6.365, 12.368], [6.351, 8.029, 14.13], [4.88, 5.101, 16.792], [4.158, 3.605, 14.821], [10.398, 1.941, 14.614], [6.708, 10.389, 12.943], [7.568, 6.831, 16.509], [2.23, 5.052, 13.102], [3.544, 9.581, 19.622], [1.052, 0.316, 18.529], [0.265, 7.073, 17.368], [2.696, 8.645, 14.3], [8.508, 3.226, 14.461], [3.135, 9.916, 16.981], [2.629, 6.735, 17.073], [9.333, 5.272, 14.4], [2.517, 4.069, 16.533], [5.977, 5.273, 14.196], [3.951, 6.679, 19.353], [6.504, 10.282, 15.601], [2.611, 2.098, 14.286], [6.37, 1.322, 17.051], [3.204, 4.886, 18.105]]}, "structure_after_r2SCAN": {"cell_angstrom": [10.5, 10.5, 30.0], "elements": "Si O Si O O Si Si O Si O O O O Si O Si O O O O Si O Si O O Si Si Si O O O O Si O O Si O O O Si O O O Si O Si O O O O O O O Si Si O O O O O O O Si Si Si O Si O O Si O O Hf Hf Hf Hf Hf O O O Hf Hf O Hf Hf O O O O O O Hf O O O O O O Hf Hf O Hf O O O O O O Hf O O O Hf O Hf O Hf Hf O O O O O Hf O Hf O O O O O Hf Hf O Hf Hf O O O O O O O O O O La La O O La O O O O O O U U La O O O O O O O O U U", "tags": "11110010100100000000010111100001010100101010001010110011000111111111001122212222211122112112121211111212111212122212112122121212122112212111212211111111111111111111111111", "positions_angstrom": [[7.176, 4.778, 9.151], [5.836, 2.031, 11.787], [0.898, 1.96, 10.99], [3.481, 8.481, 12.218], [0.617, 8.298, 5.838], [5.634, 7.336, 8.518], [5.02, 3.078, 10.837], [6.863, 6.361, 8.968], [6.362, 0.488, 11.488], [8.092, 10.269, 7.914], [0.619, 5.64, 5.973], [4.892, 7.835, 9.888], [3.835, 1.949, 5.347], [0.667, 4.243, 6.804], [4.625, 6.351, 7.692], [8.202, 0.136, 6.32], [4.425, 3.103, 7.589], [7.179, 9.641, 5.508], [0.771, 4.534, 8.402], [8.822, 2.155, 8.548], [4.677, 1.736, 8.427], [5.991, 4.069, 9.993], [8.435, 2.931, 7.181], [2.728, 9.374, 9.81], [8.082, 3.743, 12.44], [2.558, 4.602, 11.563], [6.208, 9.51, 14.103], [1.352, 7.004, 6.434], [7.817, 1.752, 6.197], [5.42, 7.312, 5.346], [9.778, 3.491, 6.481], [9.873, 2.497, 10.898], [3.579, 0.453, 5.99], [10.358, 4.872, 11.936], [2.006, 3.444, 6.371], [4.0, 8.946, 10.747], [9.753, 10.49, 5.839], [1.272, 7.04, 8.067], [2.03, 4.234, 20.772], [5.799, 8.831, 5.912], [5.098, 10.16, 10.905], [2.869, 7.014, 5.885], [6.996, 9.793, 18.439], [7.788, 0.97, 8.962], [6.238, 1.427, 8.751], [0.658, 9.84, 6.335], [8.488, 4.677, 10.08], [2.009, 0.063, 5.781], [10.372, 6.67, 10.007], [0.725, 9.852, 7.944], [7.683, 0.517, 10.516], [8.528, 7.898, 11.394], [3.978, 0.544, 7.568], [3.627, 3.347, 6.193], [10.077, 7.939, 10.997], [1.287, 1.096, 9.694], [5.976, 8.555, 7.505], [4.214, 4.76, 5.594], [7.401, 4.099, 7.704], [1.862, 3.223, 11.151], [0.084, 9.321, 10.334], [4.09, 2.154, 9.879], [9.239, 3.905, 11.324], [1.073, 5.931, 9.241], [1.402, 1.45, 13.804], [4.153, 4.113, 11.744], [1.254, 9.993, 9.459], [0.5, 7.732, 12.335], [4.566, 9.791, 5.43], [4.319, 6.324, 6.09], [1.032, 1.004, 12.277], [2.301, 5.623, 10.29], [7.328, 4.159, 22.851], [9.915, 2.406, 23.95], [4.665, 9.408, 23.943], [3.648, 7.864, 17.736], [9.917, 9.406, 23.947], [8.768, 0.659, 24.375], [5.919, 5.907, 22.367], [3.197, 5.908, 22.562], [2.081, 4.159, 22.854], [5.752, 5.732, 20.166], [10.133, 5.159, 16.44], [1.006, 2.521, 20.175], [9.914, 5.905, 23.949], [5.959, 4.162, 24.326], [6.932, 2.453, 18.462], [1.869, 0.69, 20.74], [0.708, 7.661, 24.316], [6.506, 7.773, 20.311], [2.474, 2.407, 18.699], [2.081, 7.659, 22.846], [6.973, 0.676, 20.778], [8.767, 4.159, 24.378], [4.627, 9.948, 14.18], [0.708, 4.154, 24.324], [9.677, 6.449, 18.92], [10.009, 1.921, 18.994], [7.611, 7.686, 18.062], [3.242, 0.615, 18.122], [1.404, 7.949, 18.296], [7.33, 7.654, 22.848], [4.01, 7.41, 14.984], [3.194, 2.411, 22.566], [4.634, 1.323, 16.782], [7.072, 4.136, 20.734], [6.707, 2.47, 15.438], [0.67, 2.401, 22.368], [5.941, 2.449, 20.237], [8.449, 5.905, 22.556], [7.049, 5.807, 18.745], [5.915, 2.417, 22.366], [7.331, 0.659, 22.848], [3.194, 9.41, 22.554], [1.26, 9.343, 20.124], [5.957, 0.66, 24.315], [9.803, 0.031, 18.143], [5.797, 9.702, 20.122], [8.768, 7.652, 24.375], [10.022, 4.118, 20.432], [8.444, 2.41, 22.561], [3.518, 7.662, 24.373], [9.38, 8.606, 17.327], [4.665, 2.41, 23.952], [1.733, 7.515, 20.79], [2.079, 0.658, 22.848], [1.121, 7.389, 15.056], [3.518, 0.657, 24.374], [5.603, 7.782, 17.311], [0.667, 9.41, 22.362], [5.959, 7.659, 24.319], [0.463, 6.164, 13.432], [5.973, 6.502, 15.577], [3.517, 4.162, 24.383], [4.666, 5.909, 23.952], [0.687, 5.75, 20.278], [5.917, 9.404, 22.359], [4.757, 0.96, 19.499], [1.303, 5.058, 18.476], [1.636, 10.363, 14.421], [0.674, 5.904, 22.369], [9.862, 9.576, 19.853], [0.708, 0.654, 24.322], [8.441, 9.406, 22.566], [8.636, 1.15, 16.792], [4.736, 3.948, 19.615], [8.71, 4.08, 18.637], [7.394, 6.247, 12.413], [6.447, 7.911, 14.015], [4.976, 4.941, 16.628], [4.533, 3.367, 14.626], [10.678, 2.245, 14.482], [6.862, 10.345, 12.88], [7.745, 6.643, 16.402], [2.259, 5.242, 13.015], [3.71, 9.273, 19.244], [1.273, -0.041, 18.23], [0.38, 6.793, 17.076], [2.894, 8.842, 14.398], [8.783, 3.502, 14.595], [3.173, 9.448, 16.543], [2.641, 6.31, 16.869], [9.109, 5.803, 14.01], [2.801, 3.579, 16.363], [6.158, 5.137, 14.172], [4.041, 6.287, 19.106], [6.86, 10.01, 15.508], [2.849, 2.134, 13.877], [6.67, 1.037, 16.887], [3.32, 4.532, 17.896]]}, "run_times": ["melt and quench of 2 cells with the learned potential PET-MAD, 64 runs (170 atoms): 2,102 to 7,234 s each on 4 vCPUs (AMD EPYC, Intel Xeon).", "r²SCAN relaxation, 128 runs (170 atoms): 391 to 4,549 s each on 16 vCPUs (AMD EPYC, Intel Xeon).", "HSE06 single point, 4 runs (170 atoms): 601 to 2,364 s each on 16 vCPUs (AMD EPYC, Intel Xeon)."]}